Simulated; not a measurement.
{"formula": "ZrNbIr6", "space_group": "P4/mmm", "property": "Mössbauer parameters", "of": {"nucleus": "193Ir"}, "method": {"name": "r²SCAN", "program": "dft", "known_error": "These runs use's own PAW data, which differ from the ground state's."}, "notes": ["Spin–orbit coupling is left out, which can move the gradients at and beside Ir. In our tests it moved some heavy elements' by next to nothing, and Bi's in Bi₂Se₃ by over half.", "Where the asymmetry is near 1, the signs and Vzz's axis say little."], "caution": "Some of these results are doubtful; see the notes after them.", "structure": {"cell": {"a": 5.558, "c": 3.92}, "sites": [["Zr", "1a", 0, 0, 0], ["Nb", "1c", 0.5, 0.5, 0], ["Ir", "2f", 0, 0.5, 0], ["Ir", "4k", 0.2552, 0.2552, 0.5]], "relaxed_in": "r²SCAN", "starting_structure": "a guess, made by putting other elements into another crystal's structure, and relaxing or resizing it with learned potentials"}, "values": {"sites": {"Ir1": {"isomer_shift_mm_per_s": 0.59, "quadrupole_splitting_mm_per_s": -0.61, "Vzz_1e21_V_per_m2": -3.52, "asymmetry": 0.91, "Vzz_axis": "along c"}, "Ir2": {"isomer_shift_mm_per_s": 0.61, "quadrupole_splitting_mm_per_s": -0.58, "Vzz_1e21_V_per_m2": -3.74, "asymmetry": 0.06, "Vzz_axis": "at right angles to c"}}, "mean_isomer_shift_mm_per_s": 0.6}, "ground_state": {"method": "r²SCAN", "program": "dft", "energy_above_hull_meV_per_atom": 0, "magnetic_order": "none"}, "notes_on_the_results": {"notes": ["The parameters are for atoms at rest. Velocities are for the γ ray of 73 keV. The splitting has the sign of eQVzz, for the ground level's tabulated quadrupole moment Q of +751 mb (Stone, IAEA, INDC(NDS)-0833, 2021). A site's number counts its element's sites in the structure's order.", "At Ir2, a coarser mesh of k-points changes the quadrupole splitting by 0.05 mm/s.", "By Löwdin's projections in the DFT code, Ir1's d orbitals hold 7.90 electrons, and dxy + dx²−y² − (dxz + dyz)/2 − dz² is +0.05, with z along the axis of Vzz; Ir2's d orbitals hold 7.90 electrons, and dxy + dx²−y² − (dxz + dyz)/2 − dz² is +0.05, with z along the axis of Vzz. These counts move charge from anions to cations, so they compare only between sites with like neighbours, and to about 0.03 electron. A positive imbalance makes Vzz more positive, but uneven p orbitals, which aren't counted, often outweigh it.", "The isomer shift is against Ir metal, from the density at the nucleus by a straight line that is fitted to the measured shifts of 7 sites. So few sites make the known error itself unsure, and five of them are complex ions, which we calculated in salts of our own choice."]}, "run_times": {"this_property": ["r²SCAN single point with electric field gradients (8 atoms, 3,328 k-points): 2.5 min on 4 vCPUs (Intel Xeon).", "r²SCAN single point with electric field gradients on a coarser k-mesh as a check (8 atoms, 1,568 k-points): 60 s on 4 vCPUs (Intel Xeon).", "r²SCAN single point (8 atoms, 784 k-points): 20 s on 4 vCPUs (AMD EPYC).", "Together these used 15 vCPU-minutes."]}}